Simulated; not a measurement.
{"formula": "LaY15O24", "space_group": "C2", "property": "piezoelectric response", "method": {"name": "r²SCAN, from the Berry phases and stresses of strained cells, the Born charges and the vibrations at Γ, at 0 K", "program": "dft", "known_error": "In our tests of r²SCAN on three crystals like wurtzite, d₃₃ was 2 to 20% from the measured one, and a soft crystal's coefficients, or those whose electrons' and atoms' parts largely cancel, can be much further off."}, "notes": ["The coefficients are the independent ones of one domain, in Voigt's notation, with x along a and y in the plane of a and b. e is for a held strain, and d for a free crystal. Both change sign in the inverted crystal.", "The remaining notes are on the crystal's structure and ground state.", "The gap in r²SCAN is typically 20 to 30% too narrow, by our tests."], "values": {"largest_longitudinal_e_C_per_m2": 0.1, "largest_longitudinal_d_pC_per_N": 0.5, "largest_shear_d_pC_per_N": 0.9, "size_of_hydrostatic_d_pC_per_N": 0.4, "largest_longitudinal_g_mV_m_per_N": 4.3, "largest_thickness_coupling_k2_percent": 0.0, "largest_shear_thickness_coupling_k2_percent": 0.1, "largest_clamped_film_e31f_C_per_m2": 0.05, "largest_harvesting_figure_GPa": 0.02, "e_C_per_m2": {"e14": 0.0, "e16": 0.06, "e21": 0.08, "e22": 0.07, "e23": 0.04, "e25": 0.0, "e34": 0.02, "e36": 0.0}, "d_pC_per_N": {"d14": 0.0, "d16": 0.9, "d21": 0.3, "d22": 0.2, "d23": 0.0, "d25": 0.0, "d34": 0.2, "d36": 0.0}, "elastic_constants_GPa": {"C11": 235, "C12": 110, "C13": 91.3, "C22": 218, "C23": 113, "C33": 238, "C44": 74.4, "C55": 53.0, "C66": 68.5, "C15": -0.3, "C25": 0.0, "C35": -0.1, "C46": -0.6}}, "structure": {"cell": {"a": 15.03, "b": 10.663, "c": 10.654, "beta": 134.82}, "sites": [["La", "2a", 0, 0.0006, 0], ["Y", "2a", 0, 0.5058, 0], ["Y", "2b", 0, 0.4396, 0.5], ["Y", "2b", 0, 0.9404, 0.5], ["Y", "4c", 0.0324, 0.7202, 0.2847], ["Y", "4c", 0.0342, 0.2244, 0.7833], ["Y", "4c", 0.2473, 0.2197, 0.745], ["Y", "4c", 0.2476, 0.4712, 0.5282], ["Y", "4c", 0.2491, 0.4733, 0.033], ["Y", "4c", 0.2486, 0.7244, 0.7482], ["O", "4c", 0.1087, 0.0923, 0.7068], ["O", "4c", 0.1094, 0.3534, 0.0115], ["O", "4c", 0.1092, 0.5925, 0.5117], ["O", "4c", 0.1159, 0.8459, 0.2209], ["O", "4c", 0.117, 0.3217, 0.4773], ["O", "4c", 0.1201, 0.6255, 0.981], ["O", "4c", 0.1195, 0.8224, 0.7605], ["O", "4c", 0.1243, 0.1264, 0.2712], ["O", "4c", 0.1506, 0.5792, 0.2806], ["O", "4c", 0.151, 0.8633, 0.5222], ["O", "4c", 0.1537, 0.3634, 0.7831], ["O", "4c", 0.158, 0.0887, 0.0239]], "relaxed_in": "r²SCAN", "starting_structure": "a guess, made by putting other elements into another crystal's structure, and relaxing or resizing it with learned potentials"}, "ground_state": {"method": "r²SCAN", "program": "dft", "energy_above_hull_meV_per_atom": 7, "magnetic_order": "none"}, "notes_on_the_results": {"notes": ["The longitudinal e is largest in size along (x, y, z) = (0.71, 0.71, 0.01), at +0.10 C/m². Of that, −0.02 comes from the electrons with the atoms held, and +0.12 from the atoms' shifts, to which the vibration at 355 cm⁻¹ (90% O, by kinetic energy) gives +0.08.", "A plate's most nearly longitudinal thickness vibration has a coupling k² of under 0.1%, however the plate is cut. A shear thickness vibration's k² is up to 0.1%, with the normal along a. Its motion is along (x, y, z) = (0.00, 1.00, 0.00), with an e of 0.06 C/m² in size and a stiffness at zero field of 68.5 GPa. The static permittivity along that normal is 13.0.", "In a film that its substrate holds in the plane, the transverse coefficient e₃₁,f, which is the charge on its faces for a stretch in the plane, is up to 0.05 C/m² in size, with the film's normal along (x, y, z) = (0.85, 0.53, 0.00). The harvesting figure e₃₁,f²/ε is under 0.1 GPa.", "In size, the largest longitudinal d is 0.5 pC/N, along (x, y, z) = (0.78, 0.63, 0.00). The largest voltage coefficient g of a plate with electrodes on its faces, which is d over the free crystal's permittivity, both along its normal, is 4.3 mV m/N, along (x, y, z) = (0.78, 0.63, 0.00). The largest shear coefficient of any cut is 0.9 pC/N in size, with the field along a, and the shear in a plane that contains the field. The hydrostatic coefficient, which is the polarisation that an equal pressure on all sides gives, is 0.4 pC/N in size. For a field along the polar axis, in whichever sense gives the larger result, the least of the three principal strain coefficients is 0.0 pC/N. That is no further from zero than its error of 0.8 pC/N, so its sign isn't settled."]}, "run_times": {"this_property": ["r²SCAN DFPT Γ-point phonons, permittivity and Born charges with their ground state (40 atoms, 24 k-points, further k-points of its own for the field's response): 8.5 min on 16 vCPUs (Intel Xeon).", "r²SCAN single point with Berry-phase polarisation, 9 runs (40 atoms, 3×3×3 k-mesh): 20 to 45 s each on 16 vCPUs (Intel Xeon), summing to 4.5 min.", "Together these used 3.5 vCPU-hours."]}}